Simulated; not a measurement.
{"material": "amorphous SiO₂/largely crystalline HfO₂ with an oxide layer of 75% B and 25% Nb", "family": "dipole layers between amorphous silica and largely crystalline hafnia", "design": {"dopant": "Nb", "codopant": "B", "share": 75}, "added_cations_1e14_per_cm2": {"B": 5.44, "Nb": 1.81}, "method": "Learned potentials made this structure. NEP89 quenched the two films, and PET-MAD relaxed them, and then, with every mass set to 25 u, melted the middle of the stack at 5000 K, held it at 3200 K for 4.5 ps, cooled it to 1400 K in 9 ps and then to 100 K, and relaxed it. r²SCAN at 500 eV (PAW, Γ point, dipole correction) then relaxed it for up to 12 steps, towards 0.12 eV/Å. Atoms tagged 0 stayed where the potentials put them, and those tagged 2 moved as one body. The undoped stacks' and crystalline oxides' values were calculated beforehand in the DFT code, with the same PAW files. A threshold shift is the vacuum step of a blank, which is the same stack with a layer of HfO₂, less this stack's.", "check_against_measurements": "This method missed its check: for six elements, differences between mean shifts were 0.32 V off, where 0.25 was allowed and predicting no change gives 0.44. That supports a large change's direction, and not its size. The other quantities are unchecked. No measured shift was compared for B. No measured shift was compared for Nb.", "limits": "There is no silicon channel, gate metal or fixed charge, and the layer was put at the interface by hand. The potentials have no explicit long-range electrostatics. PET-MAD's energies favour large dipoles more than r²SCAN's do, so it probably exaggerates differences between layers. The slab's free faces can set its gap. The melt's height is fixed by an assumed volume for each oxide, which the added thickness mostly repeats.", "note": "This is one small glass. Its step scatters from glass to glass by 0.6 to 1.2 V, depending on the layer, so only the mean of many is a prediction. A state's shares are as the DFT code divides it among the atoms, and another division would give other shares.", "zero_of_the_shifts": "The blank only adds HfO₂ to HfO₂, which should shift nothing, yet its vacuum step lies 0.26 ± 0.05 V from that of the stack with no layer, for an unknown cause. So the zero of these shifts is unsure by about that much, and those from the blank were mostly more negative than the measured ones. This layer's mean shift is negative from the blank and positive from the stack with no layer, so the calculation doesn't show which way it moves a threshold.", "threshold_shift_of_all_cells_V": {"mean": -0.099, "standard_error": 0.079, "cells": 126, "mean_from_the_stack_with_no_layer": 0.168}, "r2SCAN": {"vacuum_step_hafnia_less_silica_eV": -1.267, "slab_gap_eV": 3.219, "highest_filled_state_shares": {"O": 0.94, "Si": 0.0, "Hf": 0.05, "B": 0.0, "Nb": 0.01}, "lowest_empty_state_shares": {"O": 0.34, "Si": 0.01, "Hf": 0.07, "B": 0.0, "Nb": 0.58}, "threshold_shift_V": -0.103, "largest_force_left_eV_per_angstrom": 0.084, "dopants": {"B": {"effective_coordination_number": 2.95, "oxygen_bond_angstrom": 1.374, "share_of_its_oxygens_on_Si": 0.65, "share_of_its_oxygens_on_Hf": 0.29}, "Nb": {"effective_coordination_number": 5.21, "oxygen_bond_angstrom": 1.956, "share_of_its_oxygens_on_Si": 0.08, "share_of_its_oxygens_on_Hf": 0.92}}, "Si_O_Si_bridges": 41, "oxygens_on_one_Si": 14, "O_O_bonds": 0}, "structure_from_the_learned_potentials": {"cell_angstrom": [10.5, 10.5, 29.0], "elements": "O O Si O O O O Si Si O O Si O O O Si O O Si Si Si O O Si O O O Si O O Si Si O O O O O Si Si O O O Si Si O O Si O O Si O O O O O O O O O Si O Si Si O O O O Si Si O O Si Hf O O O Hf Hf O O O Hf O Hf O Hf Hf O O Hf Hf O O O O Hf O O O O Hf Hf O Hf Hf O O O O O O O O O Hf Hf Hf Hf O O O O O Hf O O Hf O O O O Hf O O O Hf Hf O O O Hf O O O O O O B O O B O O B O B O O Nb O B O Nb B O O", "tags": "1000101110101100011011011111001100111011010100010001010111100101000010001122121211112122222221222112121221121122111212221221111111121222112212211111111111111111111111", "positions_angstrom": [[0.842, 2.685, 12.553], [0.514, 7.755, 8.066], [7.578, 5.099, 6.105], [5.448, 2.96, 7.459], [9.787, 2.653, 10.606], [6.96, 9.418, 5.887], [9.529, 10.419, 11.246], [9.878, 3.319, 12.093], [2.783, 0.439, 9.598], [1.35, 4.02, 5.52], [2.5, 9.731, 13.148], [0.034, 3.964, 6.505], [1.652, 1.407, 10.295], [4.905, 9.088, 12.922], [3.249, 5.728, 5.75], [6.077, 6.374, 8.358], [7.47, 6.648, 5.531], [10.187, 6.175, 10.029], [2.015, 2.585, 11.4], [3.808, 7.034, 6.515], [6.961, 3.423, 13.048], [8.498, 2.9, 12.848], [5.039, 7.69, 5.686], [10.218, 9.222, 12.098], [1.582, 6.439, 12.097], [7.655, 1.392, 10.388], [5.251, 1.369, 10.615], [5.867, 6.026, 11.526], [6.71, 7.757, 7.791], [0.316, 5.029, 7.696], [6.435, 0.503, 9.889], [3.643, 8.877, 13.862], [4.504, 6.445, 7.889], [2.979, 3.756, 7.592], [6.244, 0.018, 15.126], [3.316, 10.108, 10.914], [9.915, 4.935, 12.242], [4.164, 3.02, 8.416], [0.014, 6.303, 11.618], [9.71, 7.671, 11.98], [4.05, 3.232, 5.268], [2.159, 5.852, 9.187], [5.555, 2.891, 5.852], [9.23, 1.166, 10.245], [9.461, 0.794, 8.699], [3.743, 1.508, 8.824], [9.966, 0.881, 7.169], [6.368, 9.545, 10.636], [0.534, 10.145, 6.856], [2.902, 4.169, 6.0], [2.411, 9.718, 8.596], [6.12, 6.119, 9.937], [6.595, 4.036, 5.34], [6.634, 4.758, 12.179], [0.008, 2.388, 6.892], [7.351, 9.716, 13.13], [6.57, 7.356, 12.125], [4.257, 6.007, 11.876], [3.282, 7.242, 13.966], [0.559, 6.25, 8.707], [9.084, 4.483, 5.939], [6.32, 8.951, 12.159], [1.488, 8.949, 7.51], [4.028, 4.138, 9.632], [8.576, 0.774, 6.359], [6.12, 1.372, 5.677], [6.996, 5.216, 7.64], [7.029, 0.372, 6.613], [2.95, 5.995, 12.861], [2.605, 8.134, 6.624], [6.599, 0.377, 8.238], [6.583, 7.89, 6.167], [1.885, 5.659, 18.288], [3.031, 5.475, 20.072], [6.539, 5.628, 23.724], [1.62, 0.38, 21.918], [4.308, 3.901, 19.606], [2.731, 9.127, 22.2], [8.471, 5.614, 19.906], [9.397, 3.878, 21.72], [7.463, 5.667, 16.558], [2.964, 3.785, 15.513], [5.378, 0.052, 18.115], [9.292, 3.883, 19.145], [4.097, 2.13, 23.688], [9.398, 6.451, 16.728], [0.145, 0.376, 23.305], [4.15, 0.38, 21.724], [9.346, 2.129, 23.68], [2.734, 2.129, 22.209], [7.981, 5.627, 22.196], [9.344, 5.632, 23.676], [6.541, 9.123, 23.725], [5.719, 2.291, 16.837], [1.288, 2.128, 23.732], [5.396, 0.374, 23.309], [4.148, 3.877, 21.725], [2.906, 0.846, 17.84], [5.407, 7.556, 19.679], [6.867, 3.875, 21.917], [6.495, 6.753, 18.24], [5.394, 7.375, 23.303], [4.699, 4.947, 15.918], [5.395, 3.876, 23.31], [7.983, 2.127, 22.202], [8.163, 9.109, 20.17], [3.16, 3.814, 17.932], [1.618, 3.878, 21.919], [5.688, 4.879, 18.501], [3.525, 8.998, 20.159], [9.395, 7.376, 21.713], [6.867, 0.376, 21.915], [5.361, 2.085, 19.738], [5.571, 7.49, 16.748], [4.649, 0.549, 16.192], [0.142, 3.877, 23.308], [4.032, 0.495, 19.519], [2.731, 5.629, 22.202], [1.287, 5.63, 23.726], [9.399, 0.381, 21.718], [8.346, 9.386, 15.223], [4.145, 7.375, 21.718], [6.54, 2.124, 23.729], [6.896, 1.586, 18.422], [8.247, 0.266, 18.051], [0.854, 4.025, 19.18], [9.429, 0.231, 19.596], [8.219, 2.121, 20.039], [2.147, 5.598, 16.255], [9.927, 7.62, 15.18], [0.214, 9.241, 19.602], [0.142, 7.377, 23.3], [7.743, 3.33, 17.781], [1.614, 7.378, 21.908], [4.098, 9.125, 23.675], [7.981, 9.126, 22.194], [3.769, 7.003, 16.198], [2.841, 2.168, 20.04], [6.865, 7.377, 21.907], [1.289, 9.124, 23.725], [9.527, 7.67, 19.672], [9.346, 9.128, 23.67], [4.096, 5.63, 23.68], [0.016, 1.732, 18.745], [6.887, 3.702, 14.652], [9.816, 4.664, 17.316], [2.818, 4.647, 13.702], [2.348, 9.684, 11.781], [1.383, 2.794, 16.422], [3.514, 2.3, 11.967], [4.365, 7.93, 20.374], [0.277, 6.863, 18.266], [5.789, 2.371, 12.686], [4.853, 2.019, 11.75], [3.107, 7.224, 17.963], [9.488, 8.809, 14.688], [1.17, 9.204, 11.334], [3.76, 9.162, 15.453], [1.667, 2.371, 18.175], [10.155, 9.5, 13.683], [2.716, 4.722, 9.752], [8.328, 7.596, 18.003], [6.404, 4.081, 16.421], [7.29, 9.907, 14.521], [3.718, 1.966, 15.219], [1.919, 4.03, 10.648]]}, "structure_after_r2SCAN": {"cell_angstrom": [10.5, 10.5, 29.0], "elements": "O O Si O O O O Si Si O O Si O O O Si O O Si Si Si O O Si O O O Si O O Si Si O O O O O Si Si O O O Si Si O O Si O O Si O O O O O O O O O Si O Si Si O O O O Si Si O O Si Hf O O O Hf Hf O O O Hf O Hf O Hf Hf O O Hf Hf O O O O Hf O O O O Hf Hf O Hf Hf O O O O O O O O O Hf Hf Hf Hf O O O O O Hf O O Hf O O O O Hf O O O Hf Hf O O O Hf O O O O O O B O O B O O B O B O O Nb O B O Nb B O O", "tags": "1000101110101100011011011111001100111011010100010001010111100101000010001122121211112122222221222112121221121122111212221221111111121222112212211111111111111111111111", "positions_angstrom": [[0.903, 2.722, 12.549], [0.514, 7.755, 8.066], [7.578, 5.099, 6.105], [5.448, 2.96, 7.459], [9.869, 2.728, 10.569], [6.96, 9.418, 5.887], [9.573, 10.502, 11.219], [9.967, 3.389, 12.066], [2.802, 0.437, 9.594], [1.35, 4.02, 5.52], [2.57, 9.858, 13.107], [0.034, 3.964, 6.505], [1.706, 1.415, 10.333], [5.028, 9.329, 12.899], [3.249, 5.728, 5.75], [6.077, 6.374, 8.358], [7.47, 6.648, 5.531], [10.223, 6.21, 10.052], [2.082, 2.62, 11.408], [3.808, 7.034, 6.515], [7.054, 3.537, 13.009], [8.568, 2.975, 12.779], [5.039, 7.69, 5.686], [10.29, 9.315, 12.056], [1.666, 6.554, 12.08], [7.701, 1.52, 10.336], [5.302, 1.458, 10.594], [5.932, 6.136, 11.519], [6.71, 7.757, 7.791], [0.316, 5.029, 7.696], [6.491, 0.589, 9.881], [3.765, 9.086, 13.825], [4.504, 6.445, 7.889], [2.979, 3.756, 7.592], [6.5, 0.192, 15.099], [3.4, 10.112, 10.874], [10.035, 5.003, 12.268], [4.164, 3.02, 8.416], [0.094, 6.384, 11.63], [9.788, 7.757, 11.981], [4.05, 3.232, 5.268], [2.168, 5.861, 9.164], [5.555, 2.891, 5.852], [9.272, 1.25, 10.228], [9.461, 0.794, 8.699], [3.743, 1.508, 8.824], [9.966, 0.881, 7.169], [6.487, 9.648, 10.642], [0.534, 10.145, 6.856], [2.902, 4.169, 6.0], [2.411, 9.718, 8.596], [6.173, 6.176, 9.932], [6.595, 4.036, 5.34], [6.712, 4.873, 12.152], [0.008, 2.388, 6.892], [7.518, 9.764, 13.123], [6.615, 7.466, 12.129], [4.323, 6.138, 11.823], [3.435, 7.441, 13.907], [0.559, 6.25, 8.707], [9.084, 4.483, 5.939], [6.435, 9.069, 12.162], [1.488, 8.949, 7.51], [4.054, 4.159, 9.611], [8.576, 0.774, 6.359], [6.12, 1.372, 5.677], [6.996, 5.216, 7.64], [7.029, 0.372, 6.613], [3.052, 6.175, 12.842], [2.605, 8.134, 6.624], [6.599, 0.377, 8.238], [6.583, 7.89, 6.167], [2.256, 5.96, 18.252], [3.434, 5.78, 20.009], [6.964, 5.94, 23.66], [2.045, 0.692, 21.854], [4.689, 4.199, 19.541], [3.156, 9.439, 22.136], [8.864, 5.895, 19.867], [9.822, 4.191, 21.656], [7.791, 5.926, 16.441], [3.27, 4.036, 15.496], [5.752, 0.319, 18.07], [9.651, 4.153, 19.096], [4.522, 2.442, 23.625], [9.735, 6.663, 16.673], [0.57, 0.689, 23.242], [4.575, 0.693, 21.66], [9.77, 2.442, 23.616], [3.159, 2.442, 22.145], [8.406, 5.94, 22.132], [9.769, 5.945, 23.612], [6.966, 9.435, 23.661], [6.041, 2.535, 16.771], [1.713, 2.44, 23.668], [5.821, 0.687, 23.245], [4.572, 4.189, 21.661], [3.29, 1.135, 17.791], [5.794, 7.842, 19.591], [7.291, 4.188, 21.854], [6.814, 7.073, 18.088], [5.819, 7.687, 23.239], [4.998, 5.219, 15.852], [5.82, 4.188, 23.246], [8.408, 2.439, 22.138], [8.536, 9.415, 20.098], [3.519, 4.105, 17.881], [2.042, 4.19, 21.855], [6.02, 5.188, 18.382], [3.936, 9.303, 20.094], [9.82, 7.689, 21.649], [7.292, 0.689, 21.851], [5.746, 2.395, 19.66], [5.891, 7.791, 16.594], [4.933, 0.802, 16.16], [0.567, 4.19, 23.244], [4.427, 0.797, 19.461], [3.156, 5.942, 22.139], [1.712, 5.943, 23.662], [9.824, 0.694, 21.654], [8.546, 9.449, 15.202], [4.57, 7.688, 21.655], [6.965, 2.436, 23.665], [7.266, 1.861, 18.337], [8.654, 0.581, 17.957], [1.218, 4.33, 19.125], [9.808, 0.511, 19.524], [8.586, 2.406, 19.97], [2.457, 5.873, 16.228], [10.23, 7.769, 15.079], [0.573, 9.512, 19.485], [0.567, 7.69, 23.236], [8.056, 3.622, 17.722], [2.039, 7.69, 21.844], [4.522, 9.438, 23.611], [8.406, 9.439, 22.131], [4.072, 7.276, 16.119], [3.236, 2.483, 19.982], [7.29, 7.689, 21.843], [1.714, 9.437, 23.661], [9.871, 7.951, 19.592], [9.771, 9.441, 23.606], [4.52, 5.943, 23.616], [0.412, 2.031, 18.764], [7.06, 3.881, 14.597], [10.133, 4.882, 17.254], [2.96, 4.831, 13.691], [2.415, 9.745, 11.749], [1.702, 3.069, 16.412], [3.584, 2.363, 11.972], [4.772, 8.233, 20.308], [0.613, 7.098, 18.215], [5.871, 2.493, 12.654], [4.925, 2.114, 11.737], [3.477, 7.518, 17.898], [9.697, 8.937, 14.635], [1.237, 9.275, 11.293], [3.941, 9.405, 15.399], [2.039, 2.667, 18.157], [10.296, 9.664, 13.621], [2.739, 4.743, 9.736], [8.669, 7.844, 17.929], [6.705, 4.35, 16.383], [7.498, 10.0, 14.508], [4.012, 2.217, 15.185], [1.96, 4.054, 10.642]]}, "run_times": ["melt and quench of 2 cells with the learned potential PET-MAD, 64 runs (166 atoms): 2,622 to 7,358 s each on 4 vCPUs (AMD EPYC, Intel Xeon).", "r²SCAN relaxation, 128 runs (166 atoms): 108 to 1,376 s each on 16 vCPUs (AMD EPYC, Intel Xeon).", "HSE06 single point, 4 runs (166 atoms): 600 to 848 s each on 16 vCPUs (AMD EPYC, Intel Xeon)."]}